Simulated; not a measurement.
{"formula": "TiH2", "space_group": "Fm-3m", "property": "relaxed structure and ground state", "method": {"name": "r²SCAN+rVV10", "program": "dft", "in_general": "The crystal is relaxed with density functional theory in a plane-wave PAW code, using r²SCAN+rVV10, with spin. That is r²SCAN, a meta-GGA functional, with the nonlocal rVV10 term for dispersion forces. DFT starts from a learned potential's guess (PET-MAD or PET-OMat) where that lies near the starting structure, and from the starting structure too where the guess goes far. A few collinear magnetic orders are tried wherever a moment survives, and the relaxation keeps the starting symmetry unless such an order lowers it. All this is at 0 K, for perfectly ordered crystals, without zero-point energy, spin–orbit coupling or a Hubbard U."}, "caution": "Some of these results are doubtful; see the notes after them.", "values": {"volume_Å3_per_atom": 7.08, "density_g_per_cm3": 3.9, "formation_energy_eV_per_atom": -0.565, "cohesive_energy_eV_per_atom": 3.76, "band_gap_eV": 0.0, "magnetic_order": "ferromagnetic", "net_spin_moment_μB_per_formula_unit": 0.22, "largest_atomic_spin_moment_μB": 0.14}, "structure": {"cell": {"a": 4.396}, "sites": [["Ti", "4a", 0, 0, 0], ["H", "8c", 0.25, 0.25, 0.25]], "relaxed_in": "r²SCAN+rVV10", "starting_structure": "a calculated one from the Materials Project", "before_relaxation": {"space_group": "Fm-3m", "cell": {"a": 4.409}, "sites": [["Ti", "4a", 0, 0, 0], ["H", "8c", 0.25, 0.25, 0.25]]}}, "measured": ["Measured at an unlisted temperature, in space group I4/mmm: a = 3.193 Å and c = 4.267 Å (Yakel, Acta Crystallographica 11, 46, 1958; COD 2310984). That crystal had deuterium in place of hydrogen. The relaxed volume is 2.4% smaller. The relaxed crystal is more symmetric than the measured one: its cell's shape differs by strains of up to 3.8%."], "notes_on_the_results": {"notes": ["Relaxed TiH₂: space group Fm-3m, 3 atoms in the primitive cell, 7.08 Å³ per atom, 3.90 g/cm³", "Neighbours: Ti has 8 H at 1.90 Å and 12 Ti at 3.11 Å [TiH₈ cube]. H has 4 Ti at 1.90 Å.", "Formation energy: −0.565 eV per atom, from ω-Ti (space group P6/mmm, lower in r²SCAN+rVV10 than its usual form) and H₂ molecules.", "Cohesive energy: 3.76 eV per atom, from free atoms. The elements' own are Ti 4.92, H 2.34. The calculated values leave out spin–orbit coupling.", "Magnetism: undecided, since the lowest states are too close to rank with confidence. The results here are for one of them, which is ferromagnetic, with a net moment of 0.22 μB per formula unit (μ₀M = 0.118 T). The moments within atomic spheres, whose radii are about 0.4 of each atom's shortest bond and so grow with it, are Ti 0.14 μB. DFT often gives a metal weak moments that the real one lacks, so these may not be real.", "This is the lowest state found from four collinear starts. On the structure relaxed from parallel spins, rougher runs with fewer k-points give the states these energies in meV per Ti: parallel, 0; no moments, +4.9. With each relaxed and with the full k-points, the best other state lies 2.0 meV per Ti higher.", "Band gap (r²SCAN+rVV10): none, so it is a metal. The density of states at the Fermi level, averaged over about 0.1 eV, is 0.50 per eV per atom. Its spin polarisation is 10%, in favour of the majority spin."]}, "run_times": {"this_calculation": ["The learned potential PET-MAD, first guess at the structure, which DFT may not use (3 atoms): 11 s on 4 vCPUs (AMD EPYC).", "r²SCAN+rVV10 single point, 7 runs: from 2 s (3 atoms, 432 k-points, spin-polarised) to 3 s (6 atoms, 864 k-points, spin-polarised, light settings) on 4 vCPUs (AMD EPYC), summing to 18 s.", "r²SCAN+rVV10 relaxation, 2 runs (3 atoms, 5 steps): 4 s (12×12×12 k-mesh, spin-polarised) and 4 s (21×21×21 k-mesh) on 4 vCPUs (AMD EPYC).", "r²SCAN+rVV10 relaxation (3 atoms, 21×21×21 k-mesh, spin-polarised, 5 steps): 11 s on 16 vCPUs (Intel Xeon).", "r²SCAN+rVV10 single point with band energies (3 atoms, 21×21×21 k-mesh, bands at 298 k-points, spin-polarised): 5 s on 4 vCPUs (AMD EPYC).", "Together these used 5.7 vCPU-minutes."]}}